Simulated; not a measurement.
{"material": "ZrSeS on Mo₀.₇₅W₀.₂₅S₂", "family": "stacked monolayers of transition-metal dichalcogenides", "design": {"first": "Mo0.75W0.25S2", "second": "ZrSeS"}, "what": "The band offsets of one monolayer on another. The barrier for an electron is the second sheet's conduction edge less the first's, and for a hole the first's valence edge less the second's. Where a sheet's two faces are of different elements, the one named last faces the other sheet. A polar sheet's free structure may be given either way up. No sheet's stability was tested. Structures are Cartesian, in Å.", "method": "Each free sheet is relaxed in r²SCAN+rVV10 within its structure type, after a rough relaxation in PBEsol. Its band edges against the vacuum are HSE06's, with r²SCAN's shift by spin–orbit coupling. A slightly strained common cell, relaxed in r²SCAN+rVV10, adds the dipole that joining makes. It stands for a twisted or incommensurate stack, on which the spacing and binding depend. The sheets' mixing of states and screening of each other are left out, as are excitons, and an alloy is one ordered cell. All is in VASP, without spin polarisation.", "check_against_measurements": {"summary": "Five measured barriers for electrons, all between dichalcogenides of Mo, W or Pt, were missed by 0.07 eV on average, and the difference between two that share a sheet by 0.13 eV, against 0.29 for predicting no change. Three are differences of excitons' energies that neglect their binding, so are probably too small (Baranowski 2017, Catanzaro 2023, Zhao 2024), one is converted from a valence offset (Li 2021, with Goryca 2019's gaps), and the only one from tunnelling spectra was missed by 0.26 eV (Zhang 2025). No polar sheet, no sheet of Zr, Hf or Pd, and no gap or binding energy was checked.", "properties": {"barrier for electrons": {"bar": "missed, with only five measured junctions and four independent changes, where it asks for six of each (their error in a change was 0.13 eV, against 0.29 for predicting none)", "least_change_taken_as_resolved": "0.3 eV"}}, "failed": {"barrier for holes": "an error in a change of 1.12 eV, against a bar of 0.35 and 1.07 for predicting no change, mostly through three doubtful measurements among nine"}}, "caution": "Some of these results are doubtful; see the notes after them.", "first": {"name": "Mo0.75W0.25S2", "formula": "Mo3WS8", "structure_type": "trigonal prisms, with the metals ordered in a 2×2 cell", "edges_against_the_facing_vacuum_eV": {"r2SCAN": {"valence": -6.063, "conduction": -4.268}, "HSE06": {"valence": -6.303, "conduction": -4.122}, "HSE06_with_spin_orbit_shift": {"valence": -6.196, "conduction": -4.132}}, "edges_in_this_cell's_zone": ["K", "K"], "gap_eV": 2.064, "least_direct_gap_eV": 2.064, "vacuum_rise_from_far_to_facing_side_eV": 0.0, "before_relaxing": {"symbols": ["S", "Mo", "S", "S", "Mo", "S", "S", "Mo", "S", "S", "W", "S"], "cell": [[6.3142, 0.0, 0.0], [-3.1571, 5.468258, 0.0], [0.0, 0.0, 17.153204]], "positions": [[-0.0, 1.822753, 7.0], [0.0, 0.0, 8.576602], [-0.0, 1.822753, 10.153204], [-1.57855, 4.556881, 7.0], [-1.57855, 2.734129, 8.576602], [-1.57855, 4.556881, 10.153204], [3.1571, 1.822753, 7.0], [3.1571, 0.0, 8.576602], [3.1571, 1.822753, 10.153204], [1.57855, 4.556881, 7.0], [1.57855, 2.734129, 8.576602], [1.57855, 4.556881, 10.153204]]}, "relaxed": {"symbols": ["S", "Mo", "S", "S", "Mo", "S", "S", "Mo", "S", "S", "W", "S"], "cell": [[6.349669, 0.0, 0.0], [-3.174834, 5.498974, 0.0], [0.0, 0.0, 17.115936]], "positions": [[0.002438, 1.834399, 7.001207], [-3.170105, 5.496244, 8.557968], [0.002438, 1.834399, 10.114729], [-1.587417, 4.582479, 7.0], [-1.587417, 2.754948, 8.557968], [-1.587417, 4.582479, 10.115936], [3.172396, 1.834399, 7.001207], [-0.00473, 5.496244, 8.557968], [3.172396, 1.834399, 10.114729], [1.587417, 4.579663, 7.001207], [1.587417, 2.749487, 8.557968], [1.587417, 4.579663, 10.114729]]}}, "second": {"name": "ZrSeS", "formula": "ZrSeS", "structure_type": "octahedra, like CdI₂", "edges_against_the_facing_vacuum_eV": {"r2SCAN": {"valence": -6.17, "conduction": -5.092}, "HSE06": {"valence": -6.421, "conduction": -4.932}, "HSE06_with_spin_orbit_shift": {"valence": -6.305, "conduction": -4.929}}, "edges_in_this_cell's_zone": ["Γ", "M"], "gap_eV": 1.376, "least_direct_gap_eV": 1.981, "vacuum_rise_from_far_to_facing_side_eV": -0.084, "before_relaxing": {"symbols": ["S", "Zr", "Se"], "cell": [[3.6751, 0.0, 0.0], [-1.83755, 3.18273, 0.0], [0.0, 0.0, 17.151943]], "positions": [[-0.0, 2.12182, 7.0], [0.0, 0.0, 8.450097], [1.83755, 1.06091, 10.151943]]}, "relaxed": {"symbols": ["S", "Zr", "Se"], "cell": [[3.73564, 0.0, 0.0], [-1.86782, 3.235159, 0.0], [0.0, 0.0, 17.006284]], "positions": [[-0.0, 2.156773, 7.0], [-0.0, 0.0, 8.38677], [1.86782, 1.078386, 10.006284]]}}, "alignment": "type II, with electrons in ZrSeS and holes in Mo₀.₇₅W₀.₂₅S₂, 1.32 eV apart", "barriers_from_first_into_second_eV": {"electron": -0.749, "hole": 0.061}, "stack": {"principal_strains": [[0.0308, 0.0308], [-0.0282, -0.0282]], "spacing_A": 3.313, "rigid_binding_meV_per_A2": 15.76, "rise_of_second_sheet_by_the_dipole_eV": 0.048, "before_relaxing": {"symbols": ["S", "Mo", "S", "S", "Mo", "S", "S", "Mo", "S", "S", "W", "S", "S", "Mo", "S", "S", "Mo", "S", "S", "Mo", "S", "S", "W", "S", "S", "Mo", "S", "S", "Mo", "S", "S", "Mo", "S", "S", "W", "S", "S", "Mo", "S", "S", "Mo", "S", "S", "Mo", "S", "S", "W", "S", "S", "Zr", "Se", "S", "Zr", "Se", "S", "Zr", "Se", "S", "Zr", "Se", "S", "Zr", "Se", "S", "Zr", "Se", "S", "Zr", "Se", "S", "Zr", "Se", "S", "Zr", "Se", "S", "Zr", "Se", "S", "Zr", "Se", "S", "Zr", "Se", "S", "Zr", "Se"], "cell": [[13.089848, 0.0, 0.0], [-6.544924, 11.336141, 0.0], [0.0, 0.0, 23.52422]], "positions": [[0.002513, 1.890808, 7.001207], [-3.267588, 5.665256, 8.557968], [0.002513, 1.890808, 10.114729], [-1.636231, 4.723393, 7.0], [-1.636231, 2.839664, 8.557968], [-1.636231, 4.723393, 10.115936], [3.269948, 1.890808, 7.001207], [-0.004876, 5.665256, 8.557968], [3.269948, 1.890808, 10.114729], [1.63623, 4.72049, 7.001207], [1.636231, 2.834035, 8.557968], [1.63623, 4.72049, 10.114729], [-3.269949, 7.558878, 7.001207], [-6.54005, 11.333327, 8.557968], [-3.269949, 7.558878, 10.114729], [-4.908693, 10.391463, 7.0], [-4.908693, 8.507734, 8.557968], [-4.908693, 10.391463, 10.115936], [-0.002514, 7.558878, 7.001207], [-3.277338, 11.333327, 8.557968], [-0.002514, 7.558878, 10.114729], [-1.636232, 10.38856, 7.001207], [-1.636231, 8.502105, 8.557968], [-1.636232, 10.38856, 10.114729], [6.547437, 1.890808, 7.001207], [3.277337, 5.665256, 8.557968], [6.547437, 1.890808, 10.114729], [4.908693, 4.723393, 7.0], [4.908693, 2.839664, 8.557968], [4.908693, 4.723393, 10.115936], [9.814873, 1.890808, 7.001207], [6.540048, 5.665256, 8.557968], [9.814873, 1.890808, 10.114729], [8.181155, 4.72049, 7.001207], [8.181155, 2.834035, 8.557968], [8.181155, 4.72049, 10.114729], [3.274975, 7.558878, 7.001207], [0.004875, 11.333327, 8.557968], [3.274975, 7.558878, 10.114729], [1.636231, 10.391463, 7.0], [1.636231, 8.507734, 8.557968], [1.636231, 10.391463, 10.115936], [6.542411, 7.558878, 7.001207], [3.267586, 11.333327, 8.557968], [6.542411, 7.558878, 10.114729], [4.908693, 10.38856, 7.001207], [4.908693, 8.502105, 8.557968], [4.908693, 10.38856, 10.114729], [9.372202, 1.332681, 13.517936], [10.88257, 2.786032, 14.904706], [8.868747, 3.367373, 16.52422], [6.854924, 3.948713, 13.517936], [8.365291, 5.402065, 14.904706], [6.351469, 5.983406, 16.52422], [5.848013, 0.46067, 13.517936], [7.35838, 1.914022, 14.904706], [5.344557, 2.495362, 16.52422], [4.337646, 6.564746, 13.517936], [5.848013, 8.018097, 14.904706], [3.83419, 8.599438, 16.52422], [3.330734, 3.076702, 13.517936], [4.841101, 4.530054, 14.904706], [2.827279, 5.111395, 16.52422], [-4.221101, 10.9248, 13.517936], [3.83419, 1.042011, 14.904706], [1.820367, 1.623352, 16.52422], [1.820367, 9.180778, 13.517936], [3.330734, 10.63413, 14.904706], [1.316912, 11.215471, 16.52422], [0.813456, 5.692735, 13.517936], [2.323823, 7.146086, 14.904706], [0.31, 7.727427, 16.52422], [-0.193456, 2.204692, 13.517936], [1.316911, 3.658043, 14.904706], [-0.696911, 4.239384, 16.52422], [5.344557, 10.052789, 13.517936], [0.31, 0.17, 14.904706], [11.386026, 0.751341, 16.52422], [-1.703823, 8.308767, 13.517936], [-0.193456, 9.762119, 14.904706], [-2.207278, 10.34346, 16.52422], [10.379114, 4.820724, 13.517936], [-1.200367, 6.274076, 14.904706], [-3.21419, 6.855416, 16.52422], [7.861835, 7.436757, 13.517936], [-3.717645, 8.890108, 14.904706], [7.35838, 9.471449, 16.52422]]}, "relaxed": {"symbols": ["S", "Mo", "S", "S", "Mo", "S", "S", "Mo", "S", "S", "W", "S", "S", "Mo", "S", "S", "Mo", "S", "S", "Mo", "S", "S", "W", "S", "S", "Mo", "S", "S", "Mo", "S", "S", "Mo", "S", "S", "W", "S", "S", "Mo", "S", "S", "Mo", "S", "S", "Mo", "S", "S", "W", "S", "S", "Zr", "Se", "S", "Zr", "Se", "S", "Zr", "Se", "S", "Zr", "Se", "S", "Zr", "Se", "S", "Zr", "Se", "S", "Zr", "Se", "S", "Zr", "Se", "S", "Zr", "Se", "S", "Zr", "Se", "S", "Zr", "Se", "S", "Zr", "Se", "S", "Zr", "Se"], "cell": [[13.089848, 0.0, 0.0], [-6.544924, 11.336141, 0.0], [0.0, 0.0, 23.469486]], "positions": [[0.006334, 1.892357, 7.000917], [-3.264898, 5.664235, 8.532237], [0.007572, 1.890476, 10.047545], [-1.635931, 4.724484, 7.000778], [-1.635161, 2.842448, 8.526912], [-1.630731, 4.72283, 10.05905], [3.267578, 1.892222, 7.003008], [-0.004459, 5.66519, 8.53143], [3.266405, 1.887931, 10.057645], [1.637362, 4.717393, 7.004125], [1.638478, 2.833288, 8.529434], [1.639065, 4.714075, 10.058095], [-3.266508, 7.560008, 7.005227], [-6.538922, 11.33126, 8.52668], [-3.266693, 7.558813, 10.062332], [-4.90866, 10.390529, 7.0], [-4.909848, 8.507489, 8.530869], [-4.912944, 10.387684, 10.056365], [-0.005302, 7.560937, 7.005106], [-3.279636, 11.330976, 8.530568], [-0.004414, 7.561133, 10.063448], [-1.635939, 10.384536, 7.005387], [-1.635646, 8.501068, 8.534], [-1.637802, 10.383478, 10.062236], [6.550367, 1.892694, 7.004933], [3.279708, 5.664498, 8.532794], [6.551719, 1.89386, 10.060451], [4.908553, 4.723497, 7.002389], [4.908264, 2.841351, 8.532467], [4.908522, 4.722826, 10.064403], [9.811184, 1.893528, 7.001381], [6.53801, 5.664387, 8.53269], [9.815172, 1.896063, 10.051182], [8.18139, 4.717534, 7.004705], [8.181228, 2.835545, 8.531332], [8.18419, 4.718205, 10.060512], [3.277654, 7.560225, 7.004595], [0.005323, 11.333372, 8.532536], [3.275441, 7.563749, 10.059658], [1.6349, 10.391863, 7.001319], [1.635101, 8.510867, 8.53204], [1.634884, 10.396285, 10.061054], [6.538949, 7.559968, 7.003406], [3.264366, 11.334537, 8.527675], [6.536269, 7.561004, 10.059176], [4.908323, 10.384715, 7.001393], [4.907491, 8.501319, 8.530342], [4.904876, 10.387564, 10.049154], [9.369307, 1.328295, 13.375005], [10.881604, 2.786863, 14.806814], [8.86799, 3.368015, 16.468785], [6.85382, 3.948369, 13.367396], [8.364592, 5.402758, 14.806249], [6.351983, 5.983452, 16.469429], [5.849381, 0.460379, 13.368001], [7.357628, 1.914825, 14.805871], [5.344875, 2.495646, 16.469452], [4.339898, 6.563444, 13.368532], [5.847827, 8.016833, 14.806996], [3.833693, 8.597803, 16.46871], [3.330453, 3.079974, 13.37084], [4.841264, 4.529986, 14.80837], [2.826744, 5.111185, 16.469486], [-4.218241, 10.928864, 13.373595], [3.83465, 1.042158, 14.807391], [1.821256, 1.623962, 16.469338], [1.820559, 9.176223, 13.369232], [3.329627, 10.633881, 14.807193], [1.316147, 11.214715, 16.468843], [0.811437, 5.694786, 13.368603], [2.323556, 7.145414, 14.805936], [0.309361, 7.72738, 16.468446], [-0.195946, 2.207277, 13.379965], [1.316977, 3.659193, 14.80744], [-0.697728, 4.24033, 16.468881], [5.348065, 10.05003, 13.37797], [0.310151, 0.169397, 14.809358], [11.385539, 0.750977, 16.46925], [-1.702538, 8.309685, 13.365805], [-0.194145, 9.762869, 14.804957], [-2.206341, 10.34307, 16.468701], [-2.714988, 4.820322, 13.371055], [-1.200172, 6.274546, 14.805737], [-3.214175, 6.856703, 16.468492], [7.865289, 7.43659, 13.368604], [-3.717312, 8.890132, 14.805125], [7.359364, 9.470563, 16.469021]]}}, "notes_on_the_results": {"warnings": ["One barrier is too near zero for this method to settle the type of alignment."]}, "run_times": ["r²SCAN+rVV10 relaxation of a free sheet in VASP, on 5×5 k-points (12 atoms): 1,232 s on 16 vCPUs (AMD EPYC).", "r²SCAN and HSE06 bands of a free sheet in VASP, on 6×6 k-points (12 atoms): 206 s on 60 vCPUs (Intel Xeon).", "r²SCAN bands of a free sheet with spin–orbit coupling in VASP, on 6×6 k-points (12 atoms): 203 s on 60 vCPUs (Intel Xeon).", "r²SCAN+rVV10 relaxation of a free sheet in VASP, on 9×9 k-points (3 atoms): 398 s on 16 vCPUs (AMD EPYC).", "r²SCAN and HSE06 bands of a free sheet in VASP, on 12×12 k-points (3 atoms): 125 s on 16 vCPUs (Intel Xeon).", "r²SCAN bands of a free sheet with spin–orbit coupling in VASP, on 24×24 k-points (3 atoms): 272 s on 16 vCPUs (AMD EPYC).", "r²SCAN+rVV10 search for the stack's spacing in VASP, on 2×2 k-points (87 atoms): 2,649 s on 60 vCPUs (AMD EPYC).", "r²SCAN+rVV10 relaxation of the stack in VASP, on 2×2 k-points (87 atoms): 2,295 s on 60 vCPUs (AMD EPYC).", "r²SCAN+rVV10 energy and dipole of the stack in VASP, on 2×2 k-points (87 atoms): 1,265 s on 60 vCPUs (AMD EPYC).", "r²SCAN+rVV10 energy and dipole of the stack's lower sheet in VASP, on 2×2 k-points (48 atoms): 1,149 s on 60 vCPUs (AMD EPYC).", "r²SCAN+rVV10 energy and dipole of the stack's upper sheet in VASP, on 2×2 k-points (39 atoms): 1,193 s on 60 vCPUs (AMD EPYC)."]}